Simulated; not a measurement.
{"formula": "SnGeS3", "space_group": "P2_1/c", "property": "the band gap as a Kohn–Sham gap plus an explicit derivative discontinuity", "method": {"name": "the GLLB-SC potential, starting from the crystal as relaxed in r²SCAN+rVV10", "program": "GPAW 26.7.0", "run_in": "GLLB-SC", "in_general": "Kuisma and colleagues' potential (2010) models exact exchange, and jumps when an electron is added. It runs self-consistently on the ground state's structure, in any antiferromagnetic order, without spin–orbit coupling. Against measured gaps (Tran and Blaha's list, 2017), at measured cells, ours err by 0.35 eV without bias for 29 common s–p semiconductors. They average 0.8 eV too high for 19 wide-gap insulators, and 0.9 too low for four copper(I) compounds. GPAW gives the levels and the discontinuity, and our own scripts find the band edges. Any check in JDFTx uses pseudopotentials from an atomic solver of our own, since it can't read GPAW's files."}, "structure": {"cell": {"a": 7.312, "b": 10.14, "c": 6.849, "beta": 105.2}, "sites": [["Sn", "4e", 0.1234, 0.0802, 0.2743], ["Ge", "4e", 0.3177, 0.7093, 0.4966], ["S", "4e", 0.0529, 0.6769, 0.9196], ["S", "4e", 0.2225, 0.5054, 0.415], ["S", "4e", 0.4907, 0.2159, 0.6873]], "relaxed_in": "r²SCAN+rVV10", "starting_structure": "a measured one from the Crystallography Open Database"}, "values": {"band_gap_in_GLLB-SC_in_eV": 2.21, "excess_of_the_least_direct_gap_over_the_band_gap_in_GLLB-SC_in_eV": 0.23}, "notes_on_the_results": {"notes": ["Band gap in GLLB-SC, by GPAW, on the structure that r²SCAN+rVV10 gave: 2.21 eV, indirect, from the zone-boundary point k = (0.5, 0, 0) to Γ. The least direct gap is 2.44 eV, at a point near k = (0.28, 0, 0.02). Here k is in the reciprocal axes of the conventional cell.", "The Kohn–Sham levels lie 1.62 eV apart, and the derivative discontinuity raises the empty ones by 0.60 eV.", "Band gap in r²SCAN+rVV10 itself, by our DFT code in the ground state: 1.64 eV, indirect, from the zone-boundary point k = (0.5, 0, 0) to Γ."]}, "run_times": {"this_calculation": ["GPAW, GLLB-SC ground state and band-edge search (20 atoms, 20 k-points): 18 min on 16 vCPUs (AMD EPYC)."]}}